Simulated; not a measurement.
{"series": "Selective deposition: each precursor on bare Cu(111)", "what_changes": "the precursor", "about": "These values are gathered from the members' own records, and the series may have further members that aren't given here. A pair of members is compared in the methods that have both. The methods disagree on it if two put it in opposite orders, each by more than any stated margin, and it's otherwise too close to tell if one is within that margin. Signs are counted likewise. A percentage is null where the mean size is within the margin. Agreement between methods doesn't show that they're right.", "quantities": [{"quantity": "the whole molecule's adsorption energy, in eV"}, {"quantity": "the energy of the fastest reaction's top, from the reactants, in eV", "methods_and_checks": ["Plane-wave PAW DFT on slabs in the DFT code. Learned potentials proposed the structures, r²SCAN+rVV10 converged them, and any other method is a single point on those. Energies have no zero-point terms. The fastest of the searched reactions is taken for each member, by transition-state theory at 250 °C and 10 Pa, so its sort can change along the series. No rate can exceed the gas's collisions with a site. A star marks what is bound to the surface, and an amorphous face is one small patch, whose sites may not be typical. A product can fall back until its by-product leaves, or until a further step uses it up, which is assumed to take a second. An H atom that splits off an arriving molecule on a metal is assumed not to return. This method's transition states missed our check against measurements: r²SCAN+rVV10 put 18 of 19, mostly of small molecules on silicon and metals, lower against the gas than experiments do, and was off by 0.38 eV on average (76% of their mean size, or 3.7 decades in a rate at 250 °C), and rev-vdW-DF2 by 0.30 eV (59%). A second check judged r²SCAN+rVV10's mean errors by pass marks that we fixed beforehand. Its measurements are mostly of small molecules, and its desorptions mostly of weakly bound ones, near 200 K. The 55 free-energy barriers to desorption from metals were 22% off, mostly too high, which passes, but is no better than guessing one value for all (rev-vdW-DF2 was 30% off, mostly too low, and misses). Without Au and Ag r²SCAN+rVV10's error is 32%, which would miss. The 31 on bare oxides and graphite were 18% off, which passes (rev-vdW-DF2 was 29% off, and misses). The 20 prefactors of desorption were 1.5 decades off, mostly too high, which only just passes, but is no better than guessing one value for all. The 16 free-energy barriers to a first reaction on metals were 26% off, mostly too low, which misses (rev-vdW-DF2 was 26% off, mostly too low, and misses). The 14 free-energy barriers to a layer's decomposition on metals were 51% off, mostly too high, which misses, and is no better than guessing one value for all (rev-vdW-DF2 was 50% off, and misses). The worst was four times too high, in a perfect layer that left its fragments no free site, and 3 more layers gave no value. The 10 chances that a precursor reacts at a collision were 4.2 decades off, too high in 8, which misses, and is no better than guessing one value for all (rev-vdW-DF2 was 4.0 decades off, too high in 8, and misses). About half of those references are our estimates from the dose that saturates a face, whereas the calculation is for its best site. The 12 chances that H₂ or CH₄ reacts at a collision with a metal were 1.6 decades off, too high in 12, which passes (rev-vdW-DF2 was 1.0 decades off, too high in 10, and passes). The 43 full layers' densities were 27% off, which misses. On metals the outcome was right for 42 of 43 molecules that react on heating, and 18 of 27 that leave whole, which misses. Another 5 of its slowest cases hadn't ended. No rate was checked for a precursor of Mo, Ru or Hf, on a native oxide, or for any precursor on a layer. These are calculated steps on ideal slabs, and no forecast of whether or where a film grows, even where the methods agree. A rule that we built on such steps called 22 of 50 published cases of selective deposition rightly (44%), where always saying “no selectivity” gets 25."], "members": [{"member": "Al(iBu)₃ [triisobutylaluminium]", "note": "Al(iBu)₃ → AlC₈H₁₈* + C₄H₈* + H*, in which further bonds part too. Another proposed path, which might be lower, came to nothing in DFT. Bonds other than its own changed too, and the energies include that. Its cell is the wider one.", "rev-vdW-DF2": -0.46, "optB88-vdW": -0.61}, {"member": "AlCl₃ [aluminium trichloride]", "note": "AlCl₃ → AlCl₂* + Cl*.", "r²SCAN+rVV10": -1.44, "rev-vdW-DF2": -1.02}, {"member": "AlEt₃ [triethylaluminium]", "note": "AlEt₃ → C₆H₁₄Al* + H*, by C–H scission. The bound molecule comes within 2.8 Å of its periodic image, so its energy includes that contact.", "r²SCAN+rVV10": -0.47, "rev-vdW-DF2": -0.08}, {"member": "AlHMe₂ [hydridodimethylaluminium]", "note": "AlHMe₂ → AlMe₂* + H*. A path with no barrier was found."}, {"member": "AlH₃(NMe₃) [trihydrido(trimethylamine)aluminium]", "note": "AlH₃(NMe₃) → AlH₂(NMe₃)* + H*. A path with no barrier was found."}, {"member": "AlMe₂(OiPr) [isopropoxodimethylaluminium]", "note": "AlMe₂(OiPr) → C₅H₁₂AlO* + H*, by C–H scission.", "r²SCAN+rVV10": -0.74, "rev-vdW-DF2": -0.35}, {"member": "AlMe₃ [trimethylaluminium]", "note": "AlMe₃ → C₃H₈Al* + H*, by C–H scission. Another reaction is quicker, but mostly turns back (AlMe₃ → AlMe₂* + Me*).", "r²SCAN+rVV10": -0.09, "rev-vdW-DF2": 0.33, "optB88-vdW": 0.42}, {"member": "Co(iPr-amd)₂ [bis(N,N'-diisopropylacetamidinato)cobalt]", "note": "Co(iPr-amd)₂ → C₁₆H₃₃CoN₄* + H*, by C–H scission. Its cell is the wider one. The bound molecule has a bond far longer than in the gas (Co–N, by 26%), so it's only loosely called whole. The lowest pose, at -1.96 eV in r²SCAN+rVV10, has one of the molecule's own bonds open. It isn't taken as the bound molecule, as a reaction's path opens such a bond on its way. That can be easy, and a molecule that settles in that pose is held more firmly, and may face higher barriers, than is given. No result was reached for scission of its Co–iPr-amd bond, which might be fast.", "r²SCAN+rVV10": -1.16, "rev-vdW-DF2": -0.68, "optB88-vdW": -0.97}, {"member": "CoCp₂ [bis(cyclopentadienyl)cobalt]", "note": "CoCp₂ → C₁₀H₉Co* + H*, by C–H scission.", "r²SCAN+rVV10": -0.13, "rev-vdW-DF2": 0.0, "optB88-vdW": 0.01}, {"member": "Cu(dmap)₂ [bis(1-dimethylamino-2-propoxo)copper]", "note": "Cu(dmap)₂ → Cu(dmap)* + dmap*. One of its bonds parts where no saddle was located, so its saddle is that of another stage. Its cell is the wider one. The lowest pose, at -2.88 eV in r²SCAN+rVV10, has one of the molecule's own bonds open. It isn't taken as the bound molecule, as a reaction's path opens such a bond on its way. That can be easy, and a molecule that settles in that pose is held more firmly, and may face higher barriers, than is given.", "r²SCAN+rVV10": -2.18, "rev-vdW-DF2": -1.68, "optB88-vdW": -1.91}, {"member": "Cu(hfac)₂ [bis(hexafluoroacetylacetonato)copper]", "note": "Cu(hfac)₂ → Cu(hfac)* + hfac*. Its cell is the wider one. The bound molecule has a bond far longer than in the gas (Cu–O, by 26%), so it's only loosely called whole. The lowest pose, at -2.16 eV in r²SCAN+rVV10, has one of the molecule's own bonds open. It isn't taken as the bound molecule, as a reaction's path opens such a bond on its way. That can be easy, and a molecule that settles in that pose is held more firmly, and may face higher barriers, than is given.", "r²SCAN+rVV10": -1.86, "rev-vdW-DF2": -1.33, "optB88-vdW": -1.75}, {"member": "Hf(MeCp)₂Me(OMe) [methoxo(methyl)bis(methylcyclopentadienyl)hafnium]", "note": "Hf(MeCp)₂Me(OMe) → C₁₄H₁₉HfO* + H*, by C–H scission. Another reaction is quicker, but mostly turns back (Hf(MeCp)₂Me(OMe) → Hf(MeCp)₂(OMe)* + Me*). Its cell is the wider one.", "r²SCAN+rVV10": -0.05, "rev-vdW-DF2": 0.46, "optB88-vdW": 0.34}, {"member": "Hf(MeCp)₂Me₂ [dimethylbis(methylcyclopentadienyl)hafnium]", "note": "Hf(MeCp)₂Me₂ → C₁₄H₁₉Hf* + H*, by C–H scission. Another reaction is quicker, but mostly turns back (Hf(MeCp)₂Me₂ → Hf(MeCp)₂Me* + Me*). Its cell is the wider one.", "r²SCAN+rVV10": 0.11, "rev-vdW-DF2": 0.54, "optB88-vdW": 0.49}, {"member": "Hf(NEtMe)₄ [tetrakis(ethylmethylamido)hafnium]", "note": "Hf(NEtMe)₄ → C₁₂H₃₁HfN₄* + H*, by C–H scission. Its cell is the wider one.", "r²SCAN+rVV10": -1.33, "rev-vdW-DF2": -0.76}, {"member": "Hf(NO₃)₄ [tetrakis(nitrato)hafnium]", "note": "Hf(NO₃)₄ → HfN₄O₁₂*, with its ring open. A path with no barrier was found. The bound molecule has a bond far longer than in the gas (N–O, by 22%), so it's only loosely called whole."}, {"member": "Hf(OiPr)₄ [tetraisopropoxohafnium]", "note": "Hf(OiPr)₄ → C₁₂H₂₇HfO₄* + H*, by C–H scission. Its cell is the wider one.", "r²SCAN+rVV10": -1.02, "rev-vdW-DF2": -0.4, "optB88-vdW": -0.69}, {"member": "Hf(OtBu)₄ [tetrakis(tert-butoxo)hafnium]", "note": "Hf(OtBu)₄ → Hf(OtBu)₃* + OtBu*. Its cell is the wider one.", "rev-vdW-DF2": -0.35, "optB88-vdW": -0.76}, {"member": "HfCl₄ [hafnium tetrachloride]", "note": "HfCl₄ → HfCl₃* + Cl*.", "r²SCAN+rVV10": -1.11, "rev-vdW-DF2": -0.64, "optB88-vdW": -0.7}, {"member": "HfCp(NMe₂)₃ [(cyclopentadienyl)tris(dimethylamido)hafnium]", "note": "HfCp(NMe₂)₃ → C₁₁H₂₂HfN₃* + H*, by C–H scission. The bound molecule comes within 2.3 Å of its periodic image, so its energy includes that contact.", "r²SCAN+rVV10": -0.64, "rev-vdW-DF2": -0.34, "optB88-vdW": -0.53}, {"member": "HfCp(OMe)₃ [(cyclopentadienyl)trimethoxohafnium]", "note": "HfCp(OMe)₃ → Hf(OMe)₃* + C₅H₅*. Another reaction is quicker, but mostly turns back (HfCp(OMe)₃ → Hf(C₅H₅)(OMe)₂* + OMe*).", "r²SCAN+rVV10": -0.57, "rev-vdW-DF2": -0.03, "optB88-vdW": -0.21}, {"member": "HfCpCl₃ [trichloro(cyclopentadienyl)hafnium]", "note": "HfCpCl₃ → Hf(C₅H₅)Cl₂* + Cl*.", "rev-vdW-DF2": -0.57, "optB88-vdW": -0.64}, {"member": "HfCp₂Cl₂ [dichlorobis(cyclopentadienyl)hafnium]", "note": "HfCp₂Cl₂ → C₁₀H₉Cl₂Hf* + H*, by C–H scission. Another reaction is quicker, but mostly turns back (HfCp₂Cl₂ → Hf(C₅H₅)₂Cl* + Cl*).", "r²SCAN+rVV10": 0.1, "rev-vdW-DF2": 0.65}, {"member": "HfCp₂Me₂ [bis(cyclopentadienyl)dimethylhafnium]", "note": "HfCp₂Me₂ → C₁₂H₁₅Hf* + H*, by C–H scission. Another reaction is quicker, but mostly turns back (HfCp₂Me₂ → Hf(C₅H₅)₂Me* + Me*).", "rev-vdW-DF2": 0.61, "optB88-vdW": 0.52}, {"member": "HfI₄ [hafnium tetraiodide]", "note": "HfI₄ → HfI₃* + I*.", "r²SCAN+rVV10": -2.63, "rev-vdW-DF2": -1.97, "optB88-vdW": -1.96}, {"member": "Ir(MeCp)(chd) [(1,3-cyclohexadiene)(methylcyclopentadienyl)iridium]", "note": "Ir(MeCp)(chd) → Ir(chd)* + MeCp*.", "r²SCAN+rVV10": -0.03, "rev-vdW-DF2": 0.26, "optB88-vdW": 0.05}, {"member": "Mn(iPr-amd)₂ [bis(N,N'-diisopropylacetamidinato)manganese]", "note": "Mn(iPr-amd)₂ → C₁₆H₃₃MnN₄* + H*, by C–H scission. Its cell is the wider one. The bound molecule comes within 2.3 Å of its periodic image, so its energy includes that contact. The bound molecule has a bond far longer than in the gas (Mn–N, by 68%), so it's only loosely called whole. Its binding, and the barriers that count from it, are those of a molecule that has already opened or partly come apart.", "rev-vdW-DF2": -0.75}, {"member": "Mo(MeCp)(CO)₂(NO) [dicarbonyl(methylcyclopentadienyl)(nitrosyl)molybdenum]", "note": "Mo(MeCp)(CO)₂(NO) → O* + C₈H₇MoNO₂*.", "r²SCAN+rVV10": -0.57, "rev-vdW-DF2": 0.11, "optB88-vdW": -0.01}, {"member": "Mo(NMe₂)₄ [tetrakis(dimethylamido)molybdenum]", "note": "Mo(NMe₂)₄ → C₈H₂₃MoN₄* + H*, by C–H scission. The bound molecule comes within 2.7 Å of its periodic image, so its energy includes that contact.", "rev-vdW-DF2": -0.46, "optB88-vdW": -0.63}, {"member": "Mo(NtBu)₂(NMe₂)₂ [bis(tert-butylimido)bis(dimethylamido)molybdenum]", "note": "Mo(NtBu)₂(NMe₂)₂ → Mo(NtBu)₂(NMe₂)* + NMe₂*. Its cell is the wider one.", "r²SCAN+rVV10": -1.14, "rev-vdW-DF2": -0.44, "optB88-vdW": -0.65}, {"member": "Mo(PhEt)₂ [bis(ethylbenzene)molybdenum]", "note": "Mo(PhEt)₂ → Mo(PhEt)* + PhEt*. One of its bonds parts where no saddle was located, so its saddle is that of another stage. Its cell is the wider one. The bound molecule is an ion, with a Bader charge of +0.4 e and no bond to the face. Its periodic images repel it, so a lone one would bind more strongly.", "r²SCAN+rVV10": -0.18, "rev-vdW-DF2": 0.22, "optB88-vdW": -0.01}, {"member": "Mo(cht)(CO)₃ [tricarbonyl(cycloheptatriene)molybdenum]", "note": "Mo(cht)(CO)₃ → C₁₀H₇MoO₃* + H*, by C–H scission. The bound molecule has a bond far longer than in the gas (Mo–C, by 56%), so it's only loosely called whole. Its binding, and the barriers that count from it, are those of a molecule that has already opened or partly come apart.", "r²SCAN+rVV10": -0.74, "rev-vdW-DF2": -0.06, "optB88-vdW": -0.03}, {"member": "MoCl₅ [molybdenum pentachloride]", "note": "MoCl₅ → MoCl₄* + Cl*.", "r²SCAN+rVV10": -3.57, "rev-vdW-DF2": -2.39, "optB88-vdW": -2.44}, {"member": "MoCp₂H₂ [bis(cyclopentadienyl)dihydridomolybdenum]", "note": "MoCp₂H₂ → MoH(C₅H₅)₂* + H*.", "r²SCAN+rVV10": -0.87, "rev-vdW-DF2": -0.49, "optB88-vdW": -0.56}, {"member": "MoF₆ [molybdenum hexafluoride]", "note": "MoF₆ → MoF₅* + F*.", "r²SCAN+rVV10": -0.73, "rev-vdW-DF2": 0.38, "optB88-vdW": 0.16}, {"member": "MoOCl₄ [tetrachlorooxomolybdenum]", "note": "MoOCl₄ → MoOCl₃* + Cl*.", "r²SCAN+rVV10": -2.75, "rev-vdW-DF2": -1.84, "optB88-vdW": -1.9}, {"member": "MoOF₄ [tetrafluorooxomolybdenum]", "note": "MoOF₄ → MoOF₃* + F*. Its saddle is very loose, or another motion's.", "r²SCAN+rVV10": -0.59, "rev-vdW-DF2": 0.22, "optB88-vdW": 0.05}, {"member": "MoO₂(acac)₂ [bis(acetylacetonato)dioxomolybdenum]", "note": "MoO₂(acac)₂ → C₁₀H₁₃MoO₆* + H*, by C–H scission. Its top is no saddle, but a structure on the way that stands in for one, so it's rough. Its cell is the wider one.", "r²SCAN+rVV10": -1.29, "rev-vdW-DF2": -0.44, "optB88-vdW": -0.55}, {"member": "MoO₂Br₂ [dibromodioxomolybdenum]", "note": "MoO₂Br₂ → MoO₂Br* + Br*. Its top is the highest structure on the lowest way through all that DFT's search calculated, and may be no true saddle.", "r²SCAN+rVV10": -1.61, "rev-vdW-DF2": -0.99, "optB88-vdW": -1.04}, {"member": "MoO₂Cl₂ [dichlorodioxomolybdenum]", "note": "MoO₂Cl₂ → MoO₂Cl* + Cl*.", "r²SCAN+rVV10": -1.37, "rev-vdW-DF2": -0.75, "optB88-vdW": -0.8}, {"member": "Ni(dmap)₂ [bis(1-dimethylamino-2-propoxo)nickel]", "note": "Ni(dmap)₂ → C₁₀H₂₃N₂NiO₂* + H*, by C–H scission. Its cell is the wider one. The lowest pose, at -2.20 eV in r²SCAN+rVV10, has one of the molecule's own bonds open. It isn't taken as the bound molecule, as a reaction's path opens such a bond on its way. That can be easy, and a molecule that settles in that pose is held more firmly, and may face higher barriers, than is given.", "rev-vdW-DF2": -0.64}, {"member": "Rh(acac)₃ [tris(acetylacetonato)rhodium]", "note": "Rh(acac)₃ → C₁₅H₂₀O₆Rh* + H*, by C–H scission. Its cell is the wider one. The lowest pose, at -1.90 eV in r²SCAN+rVV10, has one of the molecule's own bonds open. It isn't taken as the bound molecule, as a reaction's path opens such a bond on its way. That can be easy, and a molecule that settles in that pose is held more firmly, and may face higher barriers, than is given.", "r²SCAN+rVV10": -0.32, "rev-vdW-DF2": 0.39, "optB88-vdW": 0.22}, {"member": "Ru(C₆H₆)(chd) [(benzene)(1,3-cyclohexadiene)ruthenium]", "note": "Ru(C₆H₆)(chd) → C₁₂H₁₃Ru* + H*, by C–H scission.", "r²SCAN+rVV10": -0.02, "rev-vdW-DF2": 0.31, "optB88-vdW": 0.23}, {"member": "Ru(EtCp)(NC₄H₄) [(ethylcyclopentadienyl)(pyrrolyl)ruthenium]", "note": "Ru(EtCp)(NC₄H₄) → C₁₁H₁₂NRu* + H*, by C–H scission. The bound molecule comes within 3.0 Å of its periodic image, so its energy includes that contact. The lowest pose, at -1.85 eV in r²SCAN+rVV10, has one of the molecule's own bonds open. It isn't taken as the bound molecule, as a reaction's path opens such a bond on its way. That can be easy, and a molecule that settles in that pose is held more firmly, and may face higher barriers, than is given.", "r²SCAN+rVV10": -0.02, "rev-vdW-DF2": 0.52, "optB88-vdW": 0.45}, {"member": "Ru(EtCp)(dmpd) [(2,4-dimethylpentadienyl)(ethylcyclopentadienyl)ruthenium]", "note": "Ru(EtCp)(dmpd) → C₁₄H₁₉Ru* + H*, by C–H scission. The bound molecule comes within 2.6 Å of its periodic image, so its energy includes that contact.", "r²SCAN+rVV10": -0.08, "rev-vdW-DF2": 0.33, "optB88-vdW": 0.19}, {"member": "Ru(EtCp)₂ [bis(ethylcyclopentadienyl)ruthenium]", "note": "Ru(EtCp)₂ → C₁₄H₁₇Ru* + H*, by C–H scission.", "r²SCAN+rVV10": -0.04, "rev-vdW-DF2": 0.34}, {"member": "Ru(PhEt)(Et-chd) [(1-ethyl-1,4-cyclohexadiene)(ethylbenzene)ruthenium]", "note": "Ru(PhEt)(Et-chd) → Ru(PhEt)* + Et-chd*. One of its bonds parts where no saddle was located, so its saddle is that of another stage. Its saddle is very loose, or another motion's. Its cell is the wider one.", "r²SCAN+rVV10": -0.28, "rev-vdW-DF2": 0.22, "optB88-vdW": -0.18}, {"member": "Ru(acac)₃ [tris(acetylacetonato)ruthenium]", "note": "Ru(acac)₃ → C₁₅H₂₀O₆Ru* + H*, by C–H scission. Another reaction is quicker, but mostly turns back (Ru(acac)₃ → Ru(acac)₂* + acac*). Its cell is the wider one. The lowest pose, at -2.17 eV in r²SCAN+rVV10, has one of the molecule's own bonds open. It isn't taken as the bound molecule, as a reaction's path opens such a bond on its way. That can be easy, and a molecule that settles in that pose is held more firmly, and may face higher barriers, than is given.", "r²SCAN+rVV10": -0.44, "rev-vdW-DF2": 0.3}, {"member": "Ru(chd)(CO)₃ [tricarbonyl(1,3-cyclohexadiene)ruthenium]", "note": "Ru(chd)(CO)₃ → Ru(CO)₃* + chd*. Another proposed path, which might be lower, came to nothing in DFT. The lowest pose, at -1.45 eV in r²SCAN+rVV10, has one of the molecule's own bonds open. It isn't taken as the bound molecule, as a reaction's path opens such a bond on its way. That can be easy, and a molecule that settles in that pose is held more firmly, and may face higher barriers, than is given.", "r²SCAN+rVV10": -1.08, "rev-vdW-DF2": -0.52, "optB88-vdW": -0.62}, {"member": "Ru(cymene)(chd) [(1,3-cyclohexadiene)(p-cymene)ruthenium]", "note": "Ru(cymene)(chd) → C₁₆H₂₁Ru* + H*, by C–H scission. Its cell is the wider one. The lowest pose, at -1.26 eV in r²SCAN+rVV10, has one of the molecule's own bonds open. It isn't taken as the bound molecule, as a reaction's path opens such a bond on its way. That can be easy, and a molecule that settles in that pose is held more firmly, and may face higher barriers, than is given.", "r²SCAN+rVV10": -0.27, "rev-vdW-DF2": 0.32, "optB88-vdW": 0.14}, {"member": "Ru(dmpd)₂ [bis(2,4-dimethylpentadienyl)ruthenium]", "note": "Ru(dmpd)₂ → C₁₄H₂₁Ru* + H*, by C–H scission. Its cell is the wider one.", "r²SCAN+rVV10": 0.01, "optB88-vdW": 0.37}, {"member": "Ru(tmm)(CO)₃ [tricarbonyl(trimethylenemethane)ruthenium]", "note": "Ru(tmm)(CO)₃ → Ru(tmm)(CO)₂* + CO*. Its top is the highest structure on the lowest way through all that DFT's search calculated, and may be no true saddle. It isn't taken as the bound molecule, as a reaction's path opens such a bond on its way. That can be easy, and a molecule that settles in that pose is held more firmly, and may face higher barriers, than is given.", "r²SCAN+rVV10": -0.62, "rev-vdW-DF2": -0.05, "optB88-vdW": -0.04}, {"member": "RuCp₂ [bis(cyclopentadienyl)ruthenium]", "note": "RuCp₂ → C₁₀H₉Ru* + H*, by C–H scission.", "r²SCAN+rVV10": 0.22, "rev-vdW-DF2": 0.47, "optB88-vdW": 0.4}, {"member": "RuO₄ [ruthenium tetroxide]", "note": "RuO₄ → RuO₃* + O*. One of its bonds parts where no saddle was located, so its saddle is that of another stage.", "r²SCAN+rVV10": -2.81, "rev-vdW-DF2": -1.79, "optB88-vdW": -1.9}, {"member": "Si(NCO)₄ [tetrakis(isocyanato)silane]", "note": "Si(NCO)₄ → Si(NCO)₃* + NCO*. Its saddle is DFT's version of a proposed path's top, and wasn't joined to the reactants and the product, so a higher one may lie on the way.", "r²SCAN+rVV10": 0.28, "rev-vdW-DF2": 0.59, "optB88-vdW": 0.46}, {"member": "Si(OH)(OtBu)₃ [tris(tert-butoxy)(hydroxy)silane]", "note": "Si(OH)(OtBu)₃ → C₁₂H₂₇O₄Si* + H*, by O–H scission. Its cell is the wider one.", "r²SCAN+rVV10": -0.41, "rev-vdW-DF2": 0.03, "optB88-vdW": -0.22}, {"member": "SiH(NMe₂)₃ [tris(dimethylamino)silane]", "note": "SiH(NMe₂)₃ → Si(NMe₂)₃* + H*.", "r²SCAN+rVV10": -0.99, "rev-vdW-DF2": -0.55, "optB88-vdW": -0.63}, {"member": "SiH₂(NEt₂)₂ [bis(diethylamino)silane]", "note": "SiH₂(NEt₂)₂ → SiH(NEt₂)₂* + H*. Its cell is the wider one.", "r²SCAN+rVV10": -1.71, "rev-vdW-DF2": -1.1, "optB88-vdW": -1.08}, {"member": "SiH₂I₂ [diiodosilane]", "note": "SiH₂I₂ → SiH₂I* + I*. A path with no barrier was found. The bound molecule has a bond far longer than in the gas (Si–I, by 22%), so it's only loosely called whole."}, {"member": "SiH₃(NSi₂H₆) [trisilylamine]", "note": "SiH₃(NSi₂H₆) → SiH₂(NSi₂H₆)* + H*.", "r²SCAN+rVV10": -1.29, "rev-vdW-DF2": -0.53, "optB88-vdW": -0.22}, {"member": "SiH₃(NiPr₂) [(diisopropylamino)silane]", "note": "SiH₃(NiPr₂) → SiH₂(NiPr₂)* + H*. A path with no barrier was found."}, {"member": "SiH₄ [silane]", "note": "SiH₄ → SiH₃* + H*.", "r²SCAN+rVV10": -0.59, "rev-vdW-DF2": -0.19, "optB88-vdW": -0.05}, {"member": "Si₂Cl₆ [hexachlorodisilane]", "note": "Si₂Cl₆ → Si(SiCl₃)Cl₂* + Cl*. The search for poses also met a reacted state (Si₂Cl₆ → Si₂Cl₄* + Cl* + Cl*) at about -2.4 eV in r²SCAN+rVV10, below the bound molecule and every product on the surface that is given. No path to it is given, so the molecule may be held more firmly than these values and rates suggest.", "r²SCAN+rVV10": -0.01, "rev-vdW-DF2": 0.26, "optB88-vdW": 0.14}, {"member": "Ta(NMe₂)₅ [pentakis(dimethylamido)tantalum]", "note": "Ta(NMe₂)₅ → C₁₀H₂₉N₅Ta* + H*, by C–H scission. The bound molecule comes within 2.6 Å of its periodic image, so its energy includes that contact.", "r²SCAN+rVV10": -0.65, "rev-vdW-DF2": -0.34, "optB88-vdW": -0.59}, {"member": "Ta(NtBu)(NMe₂)₃ [(tert-butylimido)tris(dimethylamido)tantalum]", "note": "Ta(NtBu)(NMe₂)₃ → C₁₀H₂₆N₄Ta* + H*, by C–H scission. Its cell is the wider one.", "r²SCAN+rVV10": -1.01, "rev-vdW-DF2": -0.44, "optB88-vdW": -0.61}, {"member": "TaCl₅ [tantalum pentachloride]", "note": "TaCl₅ → TaCl₄* + Cl*.", "r²SCAN+rVV10": -1.41, "rev-vdW-DF2": -0.75, "optB88-vdW": -0.77}, {"member": "Ti(NMe₂)₄ [tetrakis(dimethylamido)titanium]", "note": "Ti(NMe₂)₄ → C₈H₂₃N₄Ti* + H*, by C–H scission. The bound molecule comes within 2.5 Å of its periodic image, so its energy includes that contact.", "r²SCAN+rVV10": -0.56, "rev-vdW-DF2": -0.06, "optB88-vdW": -0.23}, {"member": "TiBr₄ [titanium tetrabromide]", "note": "TiBr₄ → TiBr₃* + Br*.", "r²SCAN+rVV10": -1.84, "rev-vdW-DF2": -1.18, "optB88-vdW": -1.21}, {"member": "TiI₄ [titanium tetraiodide]", "note": "TiI₄ → TiI₃* + I*.", "r²SCAN+rVV10": -3.04, "rev-vdW-DF2": -2.08, "optB88-vdW": -2.04}, {"member": "WCl₅ [tungsten pentachloride]", "note": "WCl₅ → WCl₄* + Cl*.", "r²SCAN+rVV10": -2.6, "rev-vdW-DF2": -1.67}, {"member": "Zr(NMe₂)₄ [tetrakis(dimethylamido)zirconium]", "note": "Zr(NMe₂)₄ → C₈H₂₃N₄Zr* + H*, by C–H scission. The bound molecule comes within 2.7 Å of its periodic image, so its energy includes that contact.", "r²SCAN+rVV10": -1.21, "rev-vdW-DF2": -0.68, "optB88-vdW": -0.86}]}, {"quantity": "the fastest reaction's barrier from the bound molecule, in eV"}, {"quantity": "the fastest reaction's effective free-energy barrier G at 250 °C and 10 Pa, in eV, such that its rate for a site is (kT/h) exp(−G/kT)"}]}